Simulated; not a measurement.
{"formula": "Sr2IrAu3Sn4", "space_group": "P-4m2", "property": "Mössbauer parameters", "of": {"nucleus": "197Au"}, "method": {"name": "r²SCAN", "program": "our DFT code", "known_error": "Those of linear gold(I) were 11 to 38% too small, and those of square-planar gold(III) up to 1.9 mm/s off, most of all where the measured one is near zero."}, "notes": ["Spin–orbit coupling is left out, which can move the gradients at and beside Ir, Au and Sn. In our tests it moved some heavy elements' by next to nothing, and Bi's in Bi₂Se₃ by over half.", "The line was fitted to shifts from −1.47 to +2.45 mm/s, so one outside that range may be further off."], "values": {"sites": {"Au1": {"isomer_shift_mm_per_s": null, "quadrupole_splitting_mm_per_s": 0.67, "Vzz_1e21_V_per_m2": 6.31, "asymmetry": 0, "Vzz_axis": "along c"}, "Au2": {"isomer_shift_mm_per_s": null, "quadrupole_splitting_mm_per_s": -0.53, "Vzz_1e21_V_per_m2": -4.9, "asymmetry": 0.39, "Vzz_axis": "along c (towards a neighbouring Sn)"}}}, "structure": {"cell": {"a": 4.668, "c": 11.219}, "sites": [["Sr", "2g", 0, 0.5, 0.2395], ["Ir", "1a", 0, 0, 0], ["Au", "1b", 0.5, 0.5, 0], ["Au", "2g", 0, 0.5, 0.6412], ["Sn", "1c", 0.5, 0.5, 0.5], ["Sn", "1d", 0, 0, 0.5], ["Sn", "2g", 0, 0.5, 0.8809]], "relaxed_in": "r²SCAN", "starting_structure": "a calculated one from the Alexandria database"}, "ground_state": {"method": "r²SCAN", "program": "our DFT code", "energy_above_hull_meV_per_atom": 72, "magnetic_order": "none"}, "repeats": [{"of": "a Mössbauer calculation", "report": ["Where the record gives no value, any figure that this repeat has for it isn't a value either.", "Mössbauer parameters of ¹⁹⁷Au, by VASP in r²SCAN, for the crystal at rest and without moments. Every atom is held where it was in our DFT code's calculation of the quadrupole splitting.", "Au1: quadrupole splitting +0.70 mm/s, from Vzz = +6.57 along c and η = 0.", "Au2: quadrupole splitting −0.67 mm/s, from Vzz = −6.19 along c (towards a neighbouring Sn) and η = 0.34.", "The isomer shift isn't repeated, since VASP gives no density at a nucleus.", "Vzz is in 10²¹ V/m², and the splitting is for Q = +547 mb.", "Spin–orbit coupling is left out, which can move the gradients at and beside Ir, Au and Sn.", "The number of sites follows from the structure, which the repeat holds, so it isn't checked.", "In our repeats of about 150 crystals, VASP's gradients of over 10²¹ V/m² at Os to Hg differed in size from those of our DFT code by a median 19%, and were the larger four times in five."]}], "notes_on_the_results": {"notes": ["The parameters are for atoms at rest. Velocities are for the γ ray of 77.3 keV. The splitting has the sign of eQVzz, for the ground level's tabulated quadrupole moment Q of +547 mb (Stone, IAEA, INDC(NDS)-0833, 2021). A site's number counts its element's sites in the structure's order.", "At Au1 the isomer shift comes out as +2.52 mm/s.", "At Au2 the isomer shift comes out as +3.41 mm/s.", "By Löwdin's projections in our DFT code, Au1's d orbitals hold 9.63 electrons, and dxy + dx²−y² − (dxz + dyz)/2 − dz² is 0.00, with z along the axis of Vzz; Au2's d orbitals hold 9.63 electrons, and dxy + dx²−y² − (dxz + dyz)/2 − dz² is 0.00, with z along the axis of Vzz. These counts move charge from anions to cations, so they compare only between sites with like neighbours, and to about 0.03 electron. A positive imbalance makes Vzz more positive, but uneven p orbitals, which aren't counted, often outweigh it.", "The isomer shift is against a source in Pt, from the density at the nucleus by a straight line that is fitted to the measured shifts of 12 sites. It misses those by nearly a fifth of their range, so the shift isn't given as a value."]}, "run_times": {"this_property": ["Our DFT code, r²SCAN single point with electric field gradients (10 atoms, 1,620 k-points): 1.7 min on 4 vCPUs (Intel Xeon).", "Our DFT code, r²SCAN single point with electric field gradients on a coarser k-mesh as a check (10 atoms, 768 k-points): 52 s on 4 vCPUs (Intel Xeon).", "Our DFT code, r²SCAN single point (10 atoms, 384 k-points): 55 s on 4 vCPUs (Intel Xeon).", "Together these used 14 vCPU-minutes."]}}